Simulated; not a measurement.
{"formula": "YCrUO6", "space_group": "P-31c", "property": "effective masses", "method": {"name": "r²SCAN+U without spin–orbit coupling or phonons, as the bare bands' conductivity masses, averaged over each edge's carriers at 300 K", "program": "The DFT code and BoltzTraP2 26.3.1"}, "notes": ["A carrier's mass is the harmonic mean over directions.", "The distance to the next band is the least at one k-point, among the states within 0.1 eV of the edge.", "The masses are averaged over magnetic domains.", "The moments are held in their order, which a real crystal may have lost at 300 K. Another order, even of nearly the same energy, can halve or double a heavy mass.", "Values are capped at 50 mₑ. A heavier mass is only rough, and the interpolation's noise can make it far too light.", "These masses can depend strongly on the U, and with the same U two codes differed by a quarter in one of our tests. Real carriers in such a crystal may hop as small polarons, which are left out.", "In reality an actinide's 5f bands are much changed by spin–orbit coupling and by correlation, which are left out, so the figures for any edge that is made of them are only a rough guide.", "The remaining notes are on the crystal's structure and ground state.", "In our tests on oxides, the gap in r²SCAN with a U missed measured ones by 0.5 eV on average, and was about as often too wide as too narrow.", "With spin–orbit coupling a gap in r²SCAN+U is usually too narrow, so it needn't be nearer the real one than the gap without.", "r²SCAN+U can choose the wrong magnetic order, or give one to a crystal that really has none."], "caution": "Some of these results are doubtful; see the notes after them.", "values": {"electron_mass_mₑ": "over 50", "electron_masses_by_direction_mₑ": {"in the ab plane": "over 50", "along c": "over 50"}, "electron_density_of_states_mass_mₑ": 30, "effective_density_of_conduction_states_at_300_K_per_cm3": 4.1e+21, "distance_to_the_next_conduction_band_of_its_spin_eV": 0.0, "hole_mass_mₑ": 11, "hole_masses_by_direction_mₑ": {"in the ab plane": 12, "along c": 9.0}, "hole_density_of_states_mass_mₑ": 8.9, "effective_density_of_valence_states_at_300_K_per_cm3": 6.7e+20, "distance_to_the_next_valence_band_of_its_spin_eV": 0.0}, "structure": {"cell": {"a": 5.319, "c": 9.685}, "sites": [["Y", "2b", 0, 0, 0], ["Cr", "2c", "1/3", "2/3", 0.25], ["U", "2d", "2/3", "1/3", 0.25], ["O", "12i", 0.0129, 0.3578, 0.138]], "relaxed_in": "r²SCAN+U (U = 1 eV on Cr and 1 eV on uranium)", "starting_structure": "a calculated one from the Alexandria database"}, "ground_state": {"method": "r²SCAN+U", "program": "dft", "energy_above_hull_meV_per_atom": 50, "magnetic_order": "antiferromagnetic", "kind_of_order_is_decided_in_this_method": false}, "notes_on_the_results": {"notes": ["Electrons: 120 mₑ in the ab plane and 260 along c, with a harmonic mean of 140. Their density-of-states mass, with all bands and valleys, is 29.7 mₑ. At the edge's own wavevector, the next band of its spin lies 0.03 eV higher. Among the states within 0.1 eV of the edge, that vertical distance falls to zero.", "The gap of these bands, 1.78 eV, is well under HSE06's, 3.26, but HSE06 can overstate the gaps of such compounds, so either may be the nearer.", "The magnetic cell is twice as large as the crystal's primitive cell. That folds the bands, so the next band can be the same one, brought from another wavevector.", "The remaining notes are on the crystal's structure and ground state.", "The magnetic order is undecided, since the lowest states are too close to rank with confidence.", "The gap depends on the order: in r²SCAN+U and on the same k-points, another state, with a net moment of 3.0 μB per formula unit, has a gap that is 0.22 eV narrower.", "The ground state's band edges weren't searched for again with spin–orbit coupling, so its gap with that may be too wide."], "on_the_method": {"known_error": "We have no test on magnets or on bands as narrow as its electrons' and holes', whose masses depend strongly on the functional and the U, and whose real carriers often hop as small polarons."}}, "run_times": {"this_property": ["r²SCAN+U single point with band energies, 7 runs (36 atoms, 96 k-points, spin-polarised): from 94 s (bands at 38 k-points) to 6.7 min (bands at 233 k-points) on 16 vCPUs (Intel Xeon), summing to 28 min.", "BoltzTraP2, band interpolation and Boltzmann transport (36 atoms, 24 bands, 300 irreducible k-points): 7 s on 4 vCPUs (AMD EPYC).", "Together these used 7.6 vCPU-hours."]}}